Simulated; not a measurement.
{"formula": "ZrFe2SiP", "space_group": "I4mm", "property": "magnetic moments under pressure", "method": {"name": "r²SCAN, from cells of slightly less and more volume with the shape and atoms relaxed, at 0 K", "program": "dft", "known_error": "In our tests of r²SCAN on three strongly magnetic metals, the net moment's fall with pressure was within 12% of the measured one in two of them, but three times too small in YFe₂, and in 29 crystals whose d ln m/d ln V was 1 or more, another meta-GGA found no magnetic order in half, and typically differed by a factor of two in the rest."}, "notes": ["The remaining notes are on the crystal's structure and ground state.", "r²SCAN puts the magnetic metals Cr, Fe and Co too low in energy beside many of their compounds, so one that has been made can seem unstable, most of all where that element is among its competing phases."], "caution": "The crystal's structure or ground state is in some doubt; see the notes after the results.", "structure": {"cell": {"a": 3.78, "c": 9.203}, "sites": [["Zr", "2a", 0, 0, 0], ["Fe", "4b", 0, 0.5, 0.2457], ["Si", "2a", 0, 0, 0.3739], ["P", "2a", 0, 0, 0.6293]], "relaxed_in": "r²SCAN", "starting_structure": "a calculated one from the Open Quantum Materials Database"}, "values": {"log_moment_slope_with_log_volume": 22.6, "hydrostatic_bulk_modulus_GPa": 143}, "ground_state": {"method": "r²SCAN", "program": "dft", "energy_above_hull_meV_per_atom": 79, "magnetic_order": "antiferromagnetic"}, "notes_on_the_results": {"notes": ["With 2% less and more volume (steps of 0.02 in ln V), and the shape and atoms relaxed, in the same magnetic order, the pressure changes by +3.02 and −2.71 GPa, which is a bulk modulus of 143 GPa. Each 1% of volume changes a by 0.31% and c by 0.38%.", "The integral of the spin density's size, which is 0.35 μB per atom, changes by −55.10% when squeezed and by +35.44% when stretched, so d ln m/d ln V is 22.64.", "The remaining notes are on the crystal's structure and ground state.", "DFT often gives a metal weak moments that the real one lacks, so this one's may not be real."]}, "run_times": {"this_property": ["r²SCAN relaxation in a fixed cell, 6 runs (10 atoms, 648 k-points, spin-polarised): from 19 s (1 step) to 34 s (3 steps) on 16 vCPUs (AMD EPYC), summing to 2.9 min."]}}